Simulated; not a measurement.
{"formula": "ZnSnP2", "space_group": "I-42d", "property": "point defect", "of": {"defect": "Sb on Sn's site"}, "method": {"name": "HSE06 supercell at one k-point, with the atoms held where r²SCAN left them after a search in PBEsol, and corrected for its size", "program": "VASP 6.6.1, with our DFT code for the band gap and the permittivities, and pydefect 0.10.1 for the correction", "known_error": "Twenty donors' levels were 0.13 eV from measured ones on average, but the eight deeper than 0.1 eV were 0.3 off and the worst 1.2."}, "notes": ["Charges from +1 to −1 were calculated, in a supercell of 48 atoms whose images lie 10.6 Å apart. There, at one mean-value k-point, away from Γ, VASP relaxed eight defect structures with PBEsol, and then, with r²SCAN, the best at each charge that the defect held. A relaxation stops, often at its first step in the second functional, once it is predicted to gain under 4 meV more in the first or 8 meV in the second, and that gain is counted. One that runs out of steps may have up to 50 meV left. The size correction (after Kumagai and Oba) uses a static permittivity of 12.7 to 13.0 by axis.", "Only the nearest neighbours are listed, so longer bonds may be left out.", "The remaining notes are on the crystal's structure and ground state.", "The gap in r²SCAN is typically 20 to 30% too narrow, by our tests."], "values": {"host_band_gap_eV": 1.67, "stable_charges": [1, 0], "transition_levels": [{"charges": "+1/0", "above_valence_band_eV": 1.38, "below_conduction_band_eV": 0.3}]}, "structure": {"cell": {"a": 5.65, "c": 11.325}, "sites": [["Zn", "4a", 0, 0, 0], ["Sn", "4b", 0, 0, 0.5], ["P", "8d", 0.2283, 0.25, 0.125]], "relaxed_in": "r²SCAN", "starting_structure": "a calculated one from the Materials Project"}, "ground_state": {"method": "r²SCAN", "program": "our DFT code", "energy_above_hull_meV_per_atom": 0, "magnetic_order": "none"}, "notes_on_the_results": {"notes": ["VASP then ran HSE06 on three of the defect's structures and on the perfect cell, with the atoms held. Those are the states that were stable in r²SCAN or might become so, and the hybrid hasn't tested any other charge. The valence-band top is the perfect cell's highest level, moved by r²SCAN's step from its k-point to the true top, and the gap of 1.7 eV is HSE06's by our DFT code. These values leave out spin–orbit coupling, which narrows the ground state's gap by 0.02 eV.", "As the Fermi level rises through the gap, the defect's charge goes from +1 to 0. (+1/0) lies 1.38 eV above the valence-band top and 0.30 eV below the conduction-band bottom. No negative state was found to be stable in the gap (though the crossing (0/−1) lies only 0.05 eV inside the conduction band).", "Counting from the valence-band top, the study from r²SCAN's energies, in the same gap, has (+1/0) at 1.18 eV; (0/−1) at 1.58 eV.", "At a charge of +1, it has 4 P at 2.52 Å, where Sn had 4 P at 2.52 Å. At a charge of 0, with one unpaired electron and 81% of the atoms' spin on four P and one Sb, it has 4 P at 2.59 Å, where Sn had 4 P at 2.52 Å."]}, "run_times": {"this_property": ["Our DFT code, r²SCAN single point (8 atoms, 75 k-points): 4 s on 4 vCPUs (AMD EPYC 9R45).", "Our DFT code, HSE06 single point with band energies (8 atoms, 75 k-points, bands at 2 k-points): 29 s on 16 vCPUs (AMD EPYC).", "Our DFT code, r²SCAN single point with band energies (8 atoms, 5×5×5 k-mesh, bands at 4 k-points): 10 s on 4 vCPUs (AMD EPYC).", "Our DFT code, r²SCAN DFPT Γ-point phonons, permittivity and Born charges with their ground state (8 atoms, 147 k-points, 8×8×8 k-mesh for the density and further k-points of its own for the field's response): 30 s on 16 vCPUs (AMD EPYC).", "pydefect, finite-size charge corrections, 12 runs: 2 to 3 s each on 4 vCPUs, summing to 28 s.", "Its runs, timed or not, include those on the perfect crystal, and the semilocal search for the defect's structures."]}}